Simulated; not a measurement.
{"formula": "Sb2As", "space_group": "C2/m", "property": "plasma frequency and Fermi velocity", "method": {"name": "r²SCAN+rVV10", "program": "The DFT code and BoltzTraP2 26.3.1", "known_error": "In our tests on 28 metals, its plasma frequencies missed the measured ones by 13% in the median and were mostly too high, most of all in the magnets Fe and FeSn, at 1.7 and 2.6 times the measured."}, "notes": ["BoltzTraP2 interpolated the bands from 2646 irreducible k-points. The sums over the Fermi surface are at 300 K, without spin–orbit coupling. The plasma frequency is Drude's, unscreened. All electrons are taken to have one mean free path λ, which isn't calculated. Correlations that make electrons heavier are left out."], "structure": {"cell": {"a": 12.49, "b": 4.202, "c": 6.044, "beta": 88.3}, "sites": [["Sb", "4i", 0.0026, 0, 0.2589], ["Sb", "4i", 0.3273, 0, 0.2283], ["As", "4i", 0.3372, 0, 0.7787]], "relaxed_in": "r²SCAN+rVV10", "starting_structure": "a calculated one from the Alexandria database"}, "values": {"plasma_frequency_eV": 8.59, "rms_fermi_velocity_1e5_m_per_s": 13.9, "resistivity_times_mean_free_path_1e-16_ohm_m2": 9.66, "lowest_plasma_frequency_eV": 3.63, "highest_plasma_frequency_eV": 10.24, "resistivity_times_mean_free_path_along_best_axis_1e-16_ohm_m2": 7.0, "resistivity_times_mean_free_path_along_worst_axis_1e-16_ohm_m2": 40.4}, "ground_state": {"method": "r²SCAN+rVV10", "program": "dft", "energy_above_hull_meV_per_atom": 80, "magnetic_order": "none"}, "notes_on_the_results": {"notes": ["The plasma frequency is 10.24 eV along a, 10.16 along b and 3.63 normal to the ab plane, with a root mean square of 8.59. On their own k-mesh, these sums have 0.39 states per eV and atom at the Fermi level.", "The resistivity times λ is 7.00 × 10⁻¹⁶ Ω m² along a, 7.00 along b and 40.4 normal to the ab plane, with a harmonic mean of 9.66."]}, "run_times": {"this_property": ["r²SCAN+rVV10 single point with band energies, 7 runs (6 atoms, 320 k-points): from 7 s (bands at 137 k-points) to 22 s (bands at 2,646 k-points) on 16 vCPUs (AMD EPYC), summing to 76 s.", "BoltzTraP2, band interpolation and Boltzmann transport, 4 runs (6 atoms, 6 bands): from 11 s (348 irreducible k-points) to 51 s (2,646 irreducible k-points) on 4 vCPUs (AMD EPYC), summing to 96 s.", "Together these used 27 vCPU-minutes."]}}